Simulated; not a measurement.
{"formula": "Sr6YAl(BO3)6", "space_group": "R-3", "property": "point defect", "of": {"defect": "Si on B's site"}, "method": {"name": "HSE06 supercell at one k-point, with the atoms held where r²SCAN left them after a search in PBEsol, and corrected for its size", "program": "VASP 6.6.1, with our DFT code for the band gap and the permittivities, and pydefect 0.10.1 for the correction"}, "notes": ["Charges from +1 to −1 were calculated, in a supercell of 128 atoms whose images lie 12.2 Å apart. There, at one mean-value k-point, away from Γ, VASP relaxed eleven defect structures with PBEsol, and then, with r²SCAN, the best at each charge that the defect held. A relaxation stops, often at its first step in the second functional, once it is predicted to gain under 4 meV more in the first or 8 meV in the second, and that gain is counted. One that runs out of steps may have up to 50 meV left. The size correction (after Kumagai and Oba) uses a static permittivity of 10.1 to 10.4 by axis.", "Only the nearest neighbours are listed, so longer bonds may be left out.", "The remaining notes are on the crystal's structure and ground state.", "The gap in r²SCAN is typically 20 to 30% too narrow, by our tests."], "caution": "Some of these results are doubtful; see the notes after them.", "values": {"host_band_gap_eV": 6.82, "stable_charges": [1, -1], "transition_levels": [{"charges": "+1/-1", "above_valence_band_eV": 4.78, "below_conduction_band_eV": 2.04}]}, "structure": {"cell": {"a": 12.164, "c": 9.089}, "sites": [["Sr", "18f", 0.042, 0.4725, 0.3045], ["Y", "3a", 0, 0, 0], ["Al", "3b", 0, 0, 0.5], ["B", "18f", 0.0573, 0.1901, 0.244], ["O", "18f", 0.0088, 0.2633, 0.195], ["O", "18f", 0.0312, 0.8701, 0.151], ["O", "18f", 0.0413, 0.1494, 0.3884]], "relaxed_in": "r²SCAN", "starting_structure": "a calculated one from the Materials Cloud three-dimensional crystals database, as copied in the data set Massive Atomic Diversity"}, "ground_state": {"method": "r²SCAN", "program": "our DFT code", "energy_above_hull_meV_per_atom": 0, "magnetic_order": "none"}, "notes_on_the_results": {"notes": ["VASP then ran HSE06 on three of the defect's structures and on the perfect cell, with the atoms held. Those are the states that were stable in r²SCAN or might become so, and the hybrid hasn't tested any other charge. The valence-band top is the perfect cell's highest level, moved by r²SCAN's step from its k-point to the true top, and the gap of 6.8 eV is HSE06's by our DFT code.", "As the Fermi level rises through the gap, the defect's charge goes from +1 to −1. (+1/−1) lies 4.78 eV above the valence-band top and 2.04 eV below the conduction-band bottom. It takes more than one electron at once (negative U), and there the charge 0 lies 0.50 eV higher.", "Counting from the valence-band top, the study from r²SCAN's energies, in the same gap, has (+1/−1) at 4.77 eV.", "At a charge of +1, it has 4 O at 1.59 to 1.73 Å, where B had 3 O at 1.38 Å, and lies 0.5 Å off the site. At a charge of −1, it has 3 O at 1.64 to 1.70 Å, where B had 3 O at 1.38 Å, and lies 0.6 Å off the site.", "HSE06 often makes so wide a gap too narrow, by a few tenths of an eV or, in the widest, by over 2 eV, so levels may lie further from one edge or both than is given, and one just inside the true gap may be missed."], "on_the_method": {"known_error": "Twenty donors' levels were 0.13 eV from measured ones on average, but the eight deeper than 0.1 eV were 0.3 off and the worst 1.2."}}, "run_times": {"this_property": ["Our DFT code, r²SCAN single point (32 atoms, 3×3×3 k-mesh): 13 s on 4 vCPUs (AMD EPYC).", "Our DFT code, HSE06 single point with band energies (32 atoms, 3×3×3 k-mesh, bands at 1 k-point): 1.7 min on 16 vCPUs (Intel Xeon).", "Our DFT code, r²SCAN single point with band energies (32 atoms, 4×4×4 k-mesh, bands at 4 k-points): 12 s on 16 vCPUs (Intel Xeon).", "Our DFT code, r²SCAN DFPT Γ-point phonons, permittivity and Born charges with their ground state (32 atoms, 3×3×3 k-mesh, further k-points of its own for the field's response): 59 s on 16 vCPUs (AMD EPYC).", "pydefect, finite-size charge corrections, 12 runs: 2 to 3 s each on 4 vCPUs, summing to 32 s.", "Its runs, timed or not, include those on the perfect crystal, and the semilocal search for the defect's structures."]}}